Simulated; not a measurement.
{"formula": "LaCrSbO6", "space_group": "Cc", "property": "phonon spectrum", "method": {"name": "harmonic phonons by finite displacements in r²SCAN+U", "program": "The DFT code for the forces and phonopy 4.13 for the interpolation, with our own scripts for the force constants and sums", "known_error": "In our tests of r²SCAN on magnetic insulators, mostly with a U, the highest optical frequency at Γ, without any longitudinal shift, was typically 1% from the measured one and at worst 35% (17 crystals), and the entropy, which lacks the spins' part, up to 22% too low (4)."}, "notes": ["The force constants are from frozen waves at 6 distinct wavevectors, on a superlattice that is at least 10 Å across.", "The LO–TO splitting is from Born charges and ε∞ found by perturbation theory with PBEsol+U, on the crystal as relaxed in PBEsol+U, with a U of 2.8 eV on Cr, so the longitudinal modes and the highest frequency are less sure than the rest.", "The optical frequencies at Γ are without the shift of the longitudinal modes.", "The sums over the modes are given whether or not the crystal survives to each temperature, and leave out anharmonicity, thermal expansion and the spins' part.", "An instability between the calculated wavevectors could be missed, as could a weak one to a uniform strain.", "The Debye temperature is that of a Debye spectrum with the same mean frequency, and can lie far from the usual one, which rests on the sound waves.", "The dispersion's lines are in the reciprocal axes of the conventional cell, and run from Γ up to the wave that doubles the primitive cell. A point with * is interpolated, which is least sure for the lowest branches, and can make a real mode imaginary. At ζ = 0 the longitudinal modes have their shift for that direction.", "Wavevectors q are in the reciprocal axes of the conventional cell. After ≡ comes the shortest equivalent one.", "The values leave out spin–orbit coupling.", "The remaining notes are on the crystal's structure and ground state.", "In our tests on oxides, the gap in r²SCAN with a U missed measured ones by 0.5 eV on average, and was about as often too wide as too narrow.", "r²SCAN+U can choose the wrong magnetic order, or give one to a crystal that really has none.", "With a U, an order of the d orbitals can distort a crystal far more than it really does."], "caution": "Some of these results are doubtful; see the notes after them.", "structure": {"cell": {"a": 5.131, "b": 8.992, "c": 10.411, "beta": 90.74}, "sites": [["La", "4a", 0, 0.0049, 0], ["Cr", "4a", 0.0004, 0.3355, 0.2501], ["Sb", "4a", 0.0109, 0.3356, 0.75], ["O", "4a", 0.1355, 0.4978, 0.1439], ["O", "4a", 0.1896, 0.1875, 0.1474], ["O", "4a", 0.2118, 0.1878, 0.6447], ["O", "4a", 0.322, 0.3127, 0.3525], ["O", "4a", 0.3288, 0.3145, 0.8561], ["O", "4a", 0.3933, 0.0109, 0.8548]], "relaxed_in": "r²SCAN+U (U = 1 eV on Cr)", "starting_structure": "a calculated one from the Alexandria database"}, "values": {"has_imaginary_modes": false, "highest_frequency_cm-1": 731, "optical_frequencies_at_gamma_cm-1": [79, 81, 93, 96, 118, 120, 129, 130, 161, 167, 181, 192, 194, 218, 218, 273, 285, 288, 297, 310, 318, 322, 325, 362, 365, 367, 370, 409, 416, 463, 467, 478, 487, 493, 498, 515, 523, 534, 537, 562, 562, 594, 630, 634, 637, 639, 664, 667, 691, 694, 727], "highest_longitudinal_frequency_at_gamma_cm-1": 731, "frequencies_at_zone_boundary_cm-1": {"q = (1/2, 1/2, 0)": [22, 65, 67, 86, 93, 99, 116, 116, 133, 141, 154, 164, 194, 206, 209, 217, 220, 234, 245, 262, 283, 284, 290, 298, 299, 306, 363, 365, 373, 384, 438, 447, 470, 474, 480, 483, 508, 526, 532, 550, 558, 569, 575, 591, 595, 606, 633, 643, 654, 660, 673, 688, 696, 705], "q = (1, 0, 0) ≡ (0, 1, 0)": [31, 66, 70, 88, 93, 97, 113, 119, 135, 139, 154, 169, 193, 193, 216, 218, 227, 238, 238, 259, 283, 290, 295, 297, 301, 306, 364, 370, 375, 384, 430, 455, 471, 472, 477, 486, 519, 526, 534, 548, 560, 567, 568, 591, 604, 604, 636, 642, 655, 661, 673, 678, 693, 708], "q = (0, 0, 1/2)": [46, 46, 49, 49, 84, 84, 110, 110, 114, 114, 164, 164, 182, 182, 202, 202, 207, 207, 285, 285, 298, 298, 317, 317, 322, 322, 365, 365, 369, 369, 415, 415, 464, 464, 492, 492, 494, 494, 522, 522, 533, 533, 563, 563, 634, 634, 637, 637, 665, 665, 692, 692, 725, 725], "q = (1/2, 1/2, 1/2)": [58, 62, 72, 82, 84, 90, 114, 118, 137, 139, 153, 163, 191, 207, 207, 214, 227, 236, 247, 264, 278, 286, 289, 291, 304, 306, 364, 367, 376, 379, 430, 458, 471, 475, 475, 485, 512, 525, 537, 540, 558, 571, 572, 578, 596, 614, 634, 645, 657, 662, 676, 679, 693, 708], "q = (1, 0, 1/2) ≡ (0, 1, 1/2)": [62, 62, 76, 76, 90, 90, 115, 115, 137, 137, 162, 162, 193, 193, 214, 214, 237, 237, 247, 247, 287, 287, 294, 294, 306, 306, 368, 368, 380, 380, 444, 444, 470, 470, 483, 483, 524, 524, 540, 540, 563, 563, 572, 572, 609, 609, 639, 639, 659, 659, 673, 673, 702, 702]}, "dispersion_cm-1": {"(ζ, 0, 0)": {"ζ = 0": [0, 0, 0, 79, 81, 93, 96, 120, 129, 129, 141, 161, 175, 181, 192, 196, 218, 218, 273, 285, 288, 305, 310, 320, 325, 334, 363, 365, 367, 370, 409, 427, 467, 474, 487, 488, 498, 502, 523, 534, 537, 561, 562, 591, 607, 630, 637, 639, 657, 667, 687, 691, 702, 727], "ζ = 1/2*": [58, 75, 76, 90, 100, 106, 110, 115, 127, 127, 162, 163, 191, 194, 207, 208, 225, 229, 251, 254, 280, 285, 297, 301, 315, 331, 346, 346, 378, 386, 438, 442, 469, 475, 479, 481, 516, 520, 538, 547, 557, 569, 570, 583, 600, 606, 634, 646, 658, 660, 673, 685, 699, 701], "ζ = 1": [31, 66, 70, 88, 93, 97, 113, 119, 135, 139, 154, 169, 193, 193, 216, 218, 227, 238, 238, 259, 283, 290, 295, 297, 301, 306, 364, 370, 375, 384, 430, 455, 471, 472, 477, 486, 519, 526, 534, 548, 560, 567, 568, 591, 604, 604, 636, 642, 655, 661, 673, 678, 693, 708]}, "(0, ζ, 0)": {"ζ = 0": [0, 0, 0, 79, 81, 93, 96, 117, 127, 130, 136, 167, 179, 181, 194, 195, 218, 218, 273, 287, 295, 297, 318, 319, 321, 332, 362, 365, 367, 370, 416, 452, 463, 471, 478, 493, 498, 514, 515, 534, 537, 561, 562, 594, 612, 634, 636, 639, 659, 664, 676, 693, 694, 731], "ζ = 1/2*": [42, 57, 74, 84, 95, 105, 107, 114, 126, 130, 142, 168, 173, 178, 199, 209, 214, 229, 264, 276, 287, 290, 304, 314, 319, 324, 361, 366, 375, 377, 422, 456, 465, 468, 483, 490, 509, 525, 530, 535, 544, 560, 564, 592, 608, 627, 637, 644, 658, 661, 674, 685, 692, 716], "ζ = 1": [31, 66, 70, 88, 93, 97, 113, 119, 135, 139, 154, 169, 193, 193, 216, 218, 227, 238, 238, 259, 283, 290, 295, 297, 301, 306, 364, 370, 375, 384, 430, 455, 471, 472, 477, 486, 519, 526, 534, 548, 560, 567, 568, 591, 604, 604, 636, 642, 655, 661, 673, 678, 693, 708]}, "(0, 0, ζ)": {"ζ = 0": [0, 0, 0, 79, 82, 93, 96, 118, 120, 129, 158, 161, 179, 181, 192, 194, 218, 218, 285, 288, 289, 306, 310, 318, 322, 325, 365, 365, 367, 370, 409, 421, 464, 467, 487, 488, 497, 498, 515, 523, 534, 537, 562, 566, 630, 633, 637, 638, 664, 667, 691, 694, 712, 727], "ζ = 1/4*": [24, 25, 45, 67, 69, 100, 104, 115, 116, 121, 161, 162, 180, 183, 195, 197, 214, 215, 283, 288, 292, 303, 312, 318, 322, 324, 365, 365, 367, 370, 411, 419, 464, 466, 489, 490, 496, 497, 517, 523, 533, 536, 562, 565, 632, 634, 637, 638, 664, 666, 691, 693, 717, 728], "ζ = 1/2": [46, 46, 49, 49, 84, 84, 110, 110, 114, 114, 164, 164, 182, 182, 202, 202, 207, 207, 285, 285, 298, 298, 317, 317, 322, 322, 365, 365, 369, 369, 415, 415, 464, 464, 492, 492, 494, 494, 522, 522, 533, 533, 563, 563, 634, 634, 637, 637, 665, 665, 692, 692, 725, 725]}}, "density_of_states": {"bin_width_cm-1": 40, "percent_of_modes": [0, 6, 9, 6, 6, 7, 5, 8, 4, 6, 2, 6, 5, 7, 6, 5, 7, 5, 0]}, "mean_frequency_cm-1": 371, "mean_frequency_by_element_cm-1": {"La": 113, "Cr": 339, "Sb": 234, "O": 443}, "debye_temperature_of_the_mean_frequency_K": 712, "widest_gap_cm-1": 18, "branch_groups": [{"branches": 30, "range_cm-1": [0, 391], "kinetic_energy_percent": {"O": 49, "La": 20, "Sb": 17, "Cr": 14}}, {"branches": 24, "range_cm-1": [409, 731], "kinetic_energy_percent": {"O": 89}}], "zero_point_energy_meV_per_atom": 69.1, "vibrational_free_energy_meV_per_atom": {"50 K": 69, "100 K": 67, "200 K": 58, "298 K": 42, "600 K": -44, "1000 K": -212}, "vibrational_entropy_J_per_K_mol_atoms": {"50 K": 1.6, "100 K": 5.1, "200 K": 12.6, "298 K": 19.3, "600 K": 34.1, "1000 K": 46.2}, "isochoric_heat_capacity_J_per_K_mol_atoms": {"50 K": 3.1, "100 K": 7.5, "200 K": 14.5, "298 K": 18.6, "600 K": 23.0, "1000 K": 24.2}, "isochoric_specific_heat_at_298_K_J_per_g_K": 0.411, "mean_on_site_force_constant_N_per_m": {"La": 138, "Cr": 433, "Sb": 589, "O": 215}, "rms_displacement_along_one_axis_at_298_K_Å": {"La": 0.084, "Cr": 0.069, "Sb": 0.067, "O": 0.089}, "rms_displacement_along_one_axis_at_0_K_Å": {"La": 0.036, "Cr": 0.037, "Sb": 0.031, "O": 0.057}, "rms_displacement_by_axis_at_298_K_Å": {"La": {"a": 0.093, "b": 0.09, "c": 0.068}, "Cr": {"a": 0.063, "b": 0.065, "c": 0.078}, "Sb": {"a": 0.062, "b": 0.063, "c": 0.074}, "O": {"a": 0.088, "b": 0.089, "c": 0.091}}}, "ground_state": {"method": "r²SCAN+U", "program": "dft", "energy_above_hull_meV_per_atom": 22, "magnetic_order": "antiferromagnetic"}, "notes_on_the_results": {"notes": ["The zone's boundary is listed only where a wave doubles the cell. The softest mode there has 58% of its kinetic energy on La, 19% on Sb and 18% on O.", "The forces are those of its calculated antiferromagnetic order at 0 K.", "Its d or f orbitals are ordered, and how its modes split depends on which of their states the search found.", "The remaining notes are on the crystal's structure and ground state.", "The crystal's relaxation began in space group P-31c with 18 atoms in the primitive cell, and didn't keep that symmetry.", "Learned potentials relaxed some other structures of this formula and put them higher, and DFT didn't calculate them, so one may still be lower."]}, "run_times": {"this_property": ["r²SCAN+U single point, 244 runs (spin-polarised): from 36 s (36 atoms, 64 k-points) to 3.7 min (72 atoms, 32 k-points) on 16 vCPUs (AMD EPYC), summing to 7.4 h.", "PBEsol+U single point, 2 runs (36 atoms, 24 k-points, spin-polarised): 36 to 40 s each on 4 vCPUs (AMD EPYC).", "PBEsol+U search for the lowest filling of the orbitals (36 atoms, 6 k-points, spin-polarised, light settings): 2.5 min on 4 vCPUs (AMD EPYC).", "PBEsol+U relaxation, 2 runs (36 atoms, spin-polarised): 62 s (24 k-points, 11 steps) and 77 s (90 k-points, 2 steps) on 16 vCPUs (AMD EPYC).", "PBEsol+U single point with band energies, 2 runs (36 atoms, 90 k-points, spin-polarised): 61 s (bands at 10 k-points) and 1.8 min (bands at 75 k-points) on 16 vCPUs (AMD EPYC).", "PBEsol+U DFPT permittivity and Born charges with their ground state (36 atoms, 54 k-points, further k-points of its own for the field's response, spin-polarised): 3.9 min on 16 vCPUs (AMD EPYC).", "phonopy, phonon spectrum and thermal properties from given force constants (18 atoms): 32 s on 4 vCPUs (Intel Xeon).", "phonopy, phonon density of states from given force constants (18 atoms): 13 s on 4 vCPUs (Intel Xeon).", "phonopy, phonon dispersion from given force constants (18 atoms): 2 s on 4 vCPUs (Intel Xeon).", "Together these used 121 vCPU-hours."]}}